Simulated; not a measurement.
{"formula": "La4Ni2Cu", "space_group": "Cc", "property": "electric field gradients and quadrupole couplings", "method": {"name": "r²SCAN", "program": "our DFT code", "known_error": "In our tests on 74 crystals, 83 quadrupole couplings of various elements lay typically 10% from the measured ones, and within 25% four times in five, though small ones can be far off."}, "notes": ["The gradients are for atoms at rest. Vzz is the tensor's principal value of largest size. A coupling is the size of eQVzz/h, for the isotope's tabulated quadrupole moment Q (Stone, IAEA, INDC(NDS)-0833, 2021). A site's number counts its element's sites in the structure's order."], "caution": "Some of these results are doubtful; see the notes after them.", "structure": {"cell": {"a": 8.61, "b": 14.539, "c": 7.115, "beta": 126.4}, "sites": [["La", "4a", 0, 0.0278, 0], ["La", "4a", 0.0238, 0.4637, 0.8188], ["La", "4a", 0.0586, 0.2742, 0.1616], ["La", "4a", 0.1971, 0.1882, 0.7735], ["Ni", "4a", 0.2603, 0.0922, 0.4346], ["Ni", "4a", 0.3367, 0.3504, 0.0969], ["Cu", "4a", 0.2918, 0.3692, 0.7031]], "relaxed_in": "r²SCAN", "starting_structure": "a calculated one from the Alexandria database"}, "values": {"sites": {"La1": {"Vzz_1e21_V_per_m2": -5.71, "asymmetry": 0.6, "isotope": "139La", "quadrupole_coupling_size_MHz": 28.4, "highest_NQR_line_MHz": 5.86}, "La2": {"Vzz_1e21_V_per_m2": -6.96, "asymmetry": 0.71, "isotope": "139La", "quadrupole_coupling_size_MHz": 34.6, "highest_NQR_line_MHz": 7.03}, "La3": {"Vzz_1e21_V_per_m2": -2.7, "asymmetry": 0.54, "isotope": "139La", "quadrupole_coupling_size_MHz": 13.5, "highest_NQR_line_MHz": 2.8}, "La4": {"Vzz_1e21_V_per_m2": -9.16, "asymmetry": 0.45, "isotope": "139La", "quadrupole_coupling_size_MHz": 45.6, "highest_NQR_line_MHz": 9.57}, "Ni1": {"Vzz_1e21_V_per_m2": 5.59, "asymmetry": 0.25, "isotope": "61Ni", "quadrupole_coupling_size_MHz": 21.9, "highest_NQR_line_MHz": 11.1}, "Ni2": {"Vzz_1e21_V_per_m2": 9.06, "asymmetry": 0.52, "isotope": "61Ni", "quadrupole_coupling_size_MHz": 35.5, "highest_NQR_line_MHz": 18.5}, "Cu": {"Vzz_1e21_V_per_m2": 6.43, "asymmetry": 0.66, "Vzz_axis": "at 89° to its shortest bond (to Ni)", "isotope": "63Cu", "quadrupole_coupling_size_MHz": 34.2, "highest_NQR_line_MHz": 18.3}}}, "ground_state": {"method": "r²SCAN", "program": "our DFT code", "energy_above_hull_meV_per_atom": 37, "magnetic_order": "none"}, "notes_on_the_results": {"notes": ["By Löwdin's projections, Cu's d orbitals hold 9.70 electrons, and dxy + dx²−y² − (dxz + dyz)/2 − dz² is +0.03, with z along the axis of Vzz. These counts move charge from anions to cations, so they compare only between sites with like neighbours, and to about 0.03 electron. A positive imbalance makes Vzz more positive, but uneven p orbitals, which aren't counted, often outweigh it.", "The gradient at Ni1 and Ni2 is less sure than the known error says. In our repeats of gradients over 0.3 × 10²¹ V/m² that passed our other checks, our DFT code's and VASP's sizes differed by over a quarter at 17 of 48 sites of Ni and 12 of 44 of Ir, against 4% of all others.", "At La1, La2, La3, La4, Ni1 and Ni2, a coarser mesh of k-points may change the gradient by up to a quarter, or by 0.04 × 10²¹ V/m² where it is small."]}, "run_times": {"this_property": ["Our DFT code, r²SCAN single point with electric field gradients, 2 runs (14 atoms): 54 s (288 k-points) and 1.9 min (576 k-points) on 16 vCPUs.", "Our DFT code, r²SCAN single point (14 atoms, 288 k-points): 76 s on 16 vCPUs (AMD EPYC).", "Together these used 66 vCPU-minutes."]}}